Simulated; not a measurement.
{"formula": "Ti5Ru", "space_group": "P4/mmm", "property": "magnetic ground state among collinear orders", "method": {"name": "r²SCAN", "program": "dft", "known_error": "On metals with no moment on V to Ni or in an f shell in our tests, it told rightly whether a magnet has a net moment or is an antiferromagnet in 4 of 7, gave moments to 7 of 18 that have no magnetic order, and made weak magnets' moments several times too large. Its competing phases and elements may have used any of our builds. Put on one zero, their energies agreed within 0.13 meV per atom in nine of ten, but about one magnetic run in fifty ended in another state."}, "notes": ["The moments are spins alone, and a site's is that within a sphere whose radius is about 0.4 of its atom's shortest bond.", "A label such as Ti1 counts that element's sites, in the structure's order.", "r²SCAN can give a metal moments that are too large, or that the real one lacks, and can choose the wrong order."], "caution": "Some of these results are doubtful; see the notes after them.", "structure": {"cell": {"a": 3.055, "c": 10.534}, "sites": [["Ti", "1a", 0, 0, 0], ["Ti", "2g", 0, 0, 0.356], ["Ti", "2h", 0.5, 0.5, 0.1818], ["Ru", "1d", 0.5, 0.5, 0.5]], "relaxed_in": "r²SCAN", "starting_structure": "a calculated one from the Alexandria database"}, "values": {"magnetic_order": "antiferromagnetic", "kind_of_order_is_decided_in_this_method": true, "net_moment_μB_per_formula_unit": 0.0, "site_moments_μB": {"Ti1": [0.92, -0.92], "Ti2": [0.06, -0.06]}, "list_of_orders": [{"order": "the ground state's order (spins opposed in all of the Ti1–Ti1 pairs at 3.04 Å and none at 10.58 Å)", "energy_meV_per_magnetic_atom": -43}, {"order": "spins opposed in all of the Ti1–Ti1 pairs at 3.04 Å and all at 10.58 Å", "energy_meV_per_magnetic_atom": -36}, {"order": "spins opposed in half of the Ti1–Ti1 pairs at 3.04 Å and all at 10.58 Å (0.6 μB on Ti)", "energy_meV_per_magnetic_atom": -10.4}, {"order": "no moments", "energy_meV_per_magnetic_atom": 0}]}, "ground_state": {"method": "r²SCAN", "program": "dft", "energy_above_hull_meV_per_atom": 56}, "notes_on_the_results": {"notes": ["By their coarse meshes of k-points, the list's energies can be several meV off.", "Spins are opposed in all of the Ti1–Ti1 pairs at 3.06 Å and in none at 4.32 Å. The spins form alternating (110) layers, 2.2 Å apart.", "This is the lowest state found from 15 collinear starts. The list's distances and energies, per magnetic atom, are from rougher runs with fewer k-points, on the structure relaxed from parallel spins. With the two compared states relaxed and with the full k-points, this state lies 44 meV per magnetic atom below the state without moments. The atoms that count as magnetic here are 1/5 of the Ti."]}}